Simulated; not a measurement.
{"formula": "GdTiO3", "space_group": "Pnma", "property": "magnetic ordering temperature, exchange couplings and magnons", "method": {"name": "r²SCAN linear response, with a classical Monte Carlo", "program": "The DFT code and UppASD 6.0.2"}, "notes": ["The spins are turned slightly, with all the electrons free to relax, and the energy is mapped on E = −Σ J e·e over pairs of unit vectors, so a positive J favours parallel spins.", "In a ferrimagnet the Curie–Weiss temperature describes only the susceptibility far above the transition, and says little about the transition itself.", "The response leaves out the U with which the crystal was relaxed.", "The Curie–Weiss temperature is much rougher than an ordering temperature, and can have the wrong sign where couplings compete.", "A coupling's neighbours are the number of such pairs that an atom of its first site has, on average.", "The remaining notes are on the crystal's structure and ground state.", "In our tests on oxides, the gap in r²SCAN with a U missed measured ones by 0.5 eV on average, and was about as often too wide as too narrow.", "r²SCAN+U can choose the wrong magnetic order, or give one to a crystal that really has none."], "caution": "Some of these results are doubtful; see the notes after them.", "values": {"curie_temperature_K": 167, "mean_field_temperature_K": 237, "curie_weiss_temperature_K": -28, "model_keeps_the_order": true, "magnon_bandwidth_meV": 271, "spin_wave_stiffness_meV_Å2": 58, "exchange_stiffness_pJ_per_m": 2.3, "mean_spins_with_what_they_induce_μB": {"Gd": 6.93, "Ti": 0.93}, "chief_couplings": [{"pair": "Gd–Ti", "distance_Å": 3.11, "neighbours": 2, "spins": "opposed", "J_meV": -9.1}, {"pair": "Gd–Ti", "distance_Å": 3.24, "neighbours": 2, "spins": "opposed", "J_meV": -5.4}, {"pair": "Gd–Ti", "distance_Å": 3.43, "neighbours": 2, "spins": "opposed", "J_meV": -0.7}, {"pair": "Gd–Ti", "distance_Å": 3.81, "neighbours": 2, "spins": "opposed", "J_meV": -0.41}, {"pair": "Gd–Gd", "distance_Å": 3.78, "neighbours": 2, "spins": "parallel", "J_meV": -0.34}, {"pair": "Ti–Ti", "distance_Å": 3.83, "neighbours": 2, "spins": "parallel", "J_meV": 5.2}, {"pair": "Ti–Ti", "distance_Å": 3.94, "neighbours": 4, "spins": "parallel", "J_meV": 9.8}]}, "measured": ["The measured magnetic order is ferrimagnetic, with the Ti moments opposite to those of Gd, at low temperature (quoted by Zhang et al., arXiv:1309.1531, 2013).", "The measured Curie temperature is 32 K, on a bulk sample (quoted by Grisolia et al., arXiv:1708.08785, 2017).", "A real order can be non-collinear, or repeat over a longer distance than any of the few arrangements that are calculated.", "Measured: Curie temperature 33 K (GdFeO3 type).", "Measured: Curie temperature 34 K (ferrimagnetic)."], "structure": {"cell": {"a": 5.745, "b": 7.659, "c": 5.391}, "sites": [["Gd", "4c", 0.0733, 0.25, 0.478], ["Ti", "4a", 0, 0, 0], ["O", "4c", 0.4644, 0.25, 0.6156], ["O", "8d", 0.1921, 0.5551, 0.6934]], "relaxed_in": "r²SCAN+U (U = 1.4 eV on Ti)", "starting_structure": "a calculated one from the Materials Project"}, "ground_state": {"method": "r²SCAN+U", "program": "dft", "energy_above_hull_meV_per_atom": 0, "magnetic_order": "ferrimagnetic"}, "notes_on_the_results": {"notes": ["In this calculation it is an insulator, with a gap of 0.17 eV. That is judged on a k-mesh, between whose points so narrow a gap may close.", "All of one atom's couplings add up to: Gd +29.3, Ti +76.8 meV. In such a sum each counts as positive where it favours this order. The model fades them out between 7 and 14 Å, and each sum is of the faded ones, though the chief couplings are given whole. In the model, parallel spins lie 30 meV per spin above this order, with the structure held.", "In the model this order is stable against every small turn, so no spiral, canting or other order lies lower.", "The magnons are from linear spin-wave theory without anisotropy. The highest magnons lie above this calculation's gap of about 0.17 eV, though the theory assumes that they lie far below the electrons' own excitations. So their bandwidth may be far too high.", "The response is on a k-mesh of 108 points, with a smearing of 0.05 eV. The DFT code warned that this smearing is too wide for a gap on that mesh, so the couplings may be far from those at 0 K.", "With the same couplings, quantum spins that all had one S would have mean-field and Curie–Weiss temperatures (S + 1)/S times as large as these classical ones. But the model's moments differ in size, and if the real spins do too, no such factor holds.", "The remaining notes are on the crystal's structure and ground state.", "The lowest calculated mixture of competing phases rests on the fitted energy of Ti, with which that metal's compounds are usually off by 0.1 eV for each of its atoms, and seldom by over 0.3. Alloys and other metal-rich compounds of Ti are left out in r²SCAN+U, and one of them might lower the mixture."]}, "run_times": {"this_property": ["r²SCAN single point (20 atoms, 72 k-points, spin-polarised, light settings): 57 s on 4 vCPUs (Intel Xeon).", "r²SCAN single point with exchange couplings (20 atoms, 108 k-points, spin-polarised): 16 min on 8 vCPUs (Intel Xeon).", "UppASD, classical Heisenberg Monte Carlo temperature scan with the model's ground state and spin waves (8 spins and 1,512 couplings per cell, supercells of some thousands of spins): 2.7 min on 2 vCPUs (AMD EPYC).", "Together these used 2.2 vCPU-hours."]}}